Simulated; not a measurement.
{"formula": "TiS3", "space_group": "P2_1/m", "property": "the optical frequencies, with the atoms that move in each", "method": {"name": "lattice dynamics at Γ, starting from the crystal as relaxed in MS2", "program": "VASP 6.6.1", "run_in": "MS2", "as_run": ["VASP calculated the vibrations at Γ from displacements in MS2, for the relaxed crystal."], "in_general": "The harmonic frequencies at the zone centre of the primitive cell are calculated in the ground state's own method and magnetic order, for a metal or an insulator. They leave out the longitudinal shift, anharmonicity and the rest of the zone, so they can't show that a crystal is stable. Against 15 or more crystals' measurements, r²SCAN's and HSE06's highest frequency was typically 2 or 3% off, more if soft. Our DFT code gives the force constants, or VASP the forces on displaced atoms, from which our own scripts take them. The scripts impose the crystal's symmetry and the acoustic sum rule, and find the modes."}, "notes": ["VASP calculated the vibrations at Γ from displacements in MS2, for the relaxed crystal."], "structure": {"cell": {"a": 5.02, "b": 3.406, "c": 9.154, "beta": 97.29}, "sites": [["Ti", "2e", 0.216, 0.25, 0.3527], ["S", "2e", 0.0255, 0.25, 0.8123], ["S", "2e", 0.6186, 0.25, 0.8119], ["S", "2e", 0.739, 0.25, 0.4524]], "relaxed_in": "MS2", "starting_structure": "a measured one from the Crystallography Open Database"}, "values": {"lowest_optical_vibration_at_Γ_in_cm⁻¹": 82, "highest_vibration_at_Γ_without_the_longitudinal_shift_in_cm⁻¹": 559}, "notes_on_the_results": {"notes": ["Optical vibrations at Γ in cm⁻¹, each with the element that has the largest share of its kinetic energy: 82 (90% S), 84 (100% S), 91 (100% S), 98 (93% S), 114 (71% S), 120 (62% S), 167 (73% S), 205 (98% S), 219 (99% S), 225 (99% S), 272 (70% Ti), 281 (65% Ti), 294 (100% S), 299 (86% S), 305 (78% S), 307 (50% Ti), 329 (58% Ti), 376 (51% S), 406 (50% S), 554 (97% S), 559 (97% S). In a polar crystal these are the transverse frequencies.", "Each element's frequency in cm⁻¹, if one of its atoms moved in every primitive cell, all in step, with the other atoms held, as a root mean square over sites and directions: Ti 270 and S 273. That leaves out the forces between an atom and its own copies, the nearest 3.4 Å away, so an atom that moved alone could be far faster. The root mean square of all the frequencies at Γ, with the three acoustic ones as zero, is 272 cm⁻¹."]}, "run_times": {"this_calculation": ["VASP, MS2 forces in one displaced cell for Γ phonons, 16 runs (8 atoms, 252 k-points): 73 s to 5.3 min each on 16 vCPUs, summing to 38 min."]}}